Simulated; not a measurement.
{"formula": "Ba3In2O5Se", "space_group": "P4/mmm", "property": "refractive index and optical absorption", "method": {"name": "r²SCAN by independent particles, moved to HSE06's gap, without excitons, local fields, phonons or spin–orbit coupling", "program": "dft", "known_error": "In our tests on 54 crystals with direct gaps over 1.2 eV, it missed the refractive index measured below the gap by 3% on average, while Abbe numbers were about a quarter too high, and absorption near the edge was often only half the measured."}, "notes": ["The onsets share the error of HSE06's gap. In our tests on 150 semiconductors to which it gave 1 to 4 eV, HSE06 missed the measured gap by 0.3 eV on average, and was up to about 1 eV too narrow in ionic ones.", "The remaining notes are on the crystal's structure and ground state.", "The gap of an oxide of Zn, Cd, In or tetravalent Sn in r²SCAN is often half the real one."], "caution": "Some of these results are doubtful; see the notes after them.", "structure": {"cell": {"a": 4.224, "c": 11.701}, "sites": [["Ba", "1a", 0, 0, 0], ["Ba", "2g", 0, 0, 0.3453], ["In", "2h", 0.5, 0.5, 0.1772], ["O", "1c", 0.5, 0.5, 0], ["O", "4i", 0, 0.5, 0.2004], ["Se", "1d", 0.5, 0.5, 0.5]], "relaxed_in": "r²SCAN", "starting_structure": "a calculated one, made by putting other elements into a structure from the Materials Project or the Crystallography Open Database and relaxing it with the learned potential PET-OMat"}, "values": {"refractive_index_at_long_wavelengths": 2.14, "electronic_permittivity": 4.58, "refractive_index_at_589_nm": 2.25, "refractive_index_at_589_nm_by_polarisation": {"across c": 2.19, "along c": 2.35}, "birefringence_at_long_wavelengths": 0.046, "birefringence_at_589_nm": 0.155, "abbe_number": null, "onset_of_direct_absorption_at_1_per_μm_eV": 2.34, "onset_above_band_gap_eV": 0.87, "onset_of_direct_absorption_at_10_per_μm_eV": 4.11, "direct_absorption_at_589_nm_per_μm": 0.37, "efficiency_of_an_ideal_solar_cell_0.5_μm_thick_by_direct_absorption_percent": 14.9}, "ground_state": {"method": "r²SCAN", "program": "dft", "energy_above_hull_meV_per_atom": 0, "magnetic_order": "none"}, "notes_on_the_results": {"notes": ["Every transition is moved up by 0.54 eV, which makes the least direct gap 1.47 eV, as in HSE06. That is also its band gap.", "The transition across r²SCAN's least direct gap, at Γ, is weak: its Kane energy 2|p|²/m is 0.30 eV, as a mean over polarisations (0.45 across c and 0.00 along c). That is summed over the 2 transitions within about 0.03 eV of the lowest. The first transition at that point whose mean Kane energy is 1 eV or more lies 0.84 eV higher.", "Direct absorption that is under 1 per μm, but can still matter in a thick piece, begins at the least direct gap of 1.47 eV.", "Some polarisation reaches 1 per μm at 2.31 eV, and at 3.02 eV all of them do, a spread of 0.71 eV. By axis, it is first reached at 3.02 eV across c and 2.31 eV along c.", "Up to 8 eV, the mean ε₂, smoothed, has a peak of 7.6 at 6.7 eV.", "Light of 589 nm lies above the direct gap, so the index there is the real part of a complex one, which we haven't tested and which can change fast with the wavelength. The mean index rises by 0.0911 from 656 to 486 nm, for an Abbe number of 13.7, which doesn't count, since the crystal absorbs at or near those wavelengths.", "Sunlight (AM1.5G) offers 30.1 mA/cm² above the band gap of 1.47 eV, of which a film 500 nm thick on a mirror, with no reflection at its front, absorbs 14.1. With only the radiative loss of a perfect absorber with that gap, a film's efficiency would be 14.9%.", "Spin–orbit coupling, which is left out, narrows the least direct gap by 0.15 eV, and may move the onsets by as much."]}, "run_times": {"this_property": ["HSE06 single point with band energies (11 atoms, 147 k-points, bands at 3 k-points): 39 s on 16 vCPUs (AMD EPYC).", "r²SCAN single point with independent-particle optics, 2 runs (11 atoms, 144 k-points): 18 s (1 k-point for the optics, 31 empty bands) and 6.5 min (57 empty bands) on 4 vCPUs (AMD EPYC).", "Together these used 38 vCPU-minutes."]}}